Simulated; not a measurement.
{"formula": "C7H7N2O8Pr", "space_group": "P-1", "property": "refractive index and optical absorption", "method": {"name": "r²SCAN+rVV10 by independent particles, moved to HSE06's gap, without excitons, local fields, phonons or spin–orbit coupling", "program": "our DFT code"}, "notes": ["Local fields would lower the index and the absorption most for light polarised perpendicular to its layers. In our tests on four layered semiconductors, that index less the one within the layers was 0.2 to 0.6 too high, so a large birefringence may be half the real one, and a small one many times too small or of the wrong sign. The 4f electrons of Pr are held in the core, so every transition from or to them is missing, and the real crystal can absorb light below these onsets.", "Coordinates of k are in the reciprocal axes of the conventional cell.", "The remaining notes are on the crystal's structure and ground state.", "Pr is calculated as trivalent, with its 4f electrons held in the core, so their moment and levels are left out. Its PAW file is pslibrary's, regenerated with an added f projector that was set by agreement with VASP.", "Pr's filled 4f level can really lie above the anions' bands, and narrow the gap greatly.", "The gap in r²SCAN+rVV10 is usually too narrow, unless a real 4f level lies inside it."], "values": {"refractive_index_at_long_wavelengths": 1.71, "electronic_permittivity": 2.91, "refractive_index_at_589_nm": 1.74, "refractive_index_at_589_nm_by_polarisation": {"at 44° from a": 1.56, "at 56° from b": 1.77, "at 48° from c": 1.86}, "birefringence_at_long_wavelengths": 0.272, "birefringence_at_589_nm": 0.297, "abbe_number": 33, "onset_of_direct_absorption_at_1_per_μm_eV": 4.52, "onset_above_band_gap_eV": 0.1, "onset_of_direct_absorption_at_10_per_μm_eV": 5.11, "direct_absorption_at_589_nm_per_μm": 0, "efficiency_of_an_ideal_solar_cell_0.5_μm_thick_by_direct_absorption_percent": 0.0}, "structure": {"cell": {"a": 7.819, "b": 8.597, "c": 8.669, "alpha": 115.4, "beta": 100.06, "gamma": 97.36}, "sites": [["Pr", "2i", 0.1612, 0.4187, 0.1772], ["C", "2i", 0.0723, 0.9945, 0.0711], ["C", "2i", 0.1093, 0.3452, 0.7518], ["C", "2i", 0.2275, 0.2208, 0.7466], ["C", "2i", 0.243, 0.0894, 0.5891], ["C", "2i", 0.4189, 0.1297, 0.9016], ["C", "2i", 0.4337, -0.0032, 0.7436], ["C", "2i", 0.4407, 0.5246, 0.5658], ["O", "2i", 0.0074, 0.3245, 0.6136], ["O", "2i", 0.0563, 0.849, 0.0755], ["O", "2i", 0.0783, 0.7033, 0.713], ["O", "2i", 0.1142, 0.467, 0.9035], ["O", "2i", 0.1927, 0.1301, 0.171], ["O", "2i", 0.2827, 0.5251, 0.5035], ["O", "2i", 0.3004, 0.7264, 0.2503], ["O", "2i", 0.4907, 0.4394, 0.2783], ["N", "2i", 0.3128, 0.2386, 0.903], ["N", "2i", 0.344, 0.9756, 0.5883], ["H", "2i", 0.0231, 0.7168, 0.6106], ["H", "2i", 0.1606, 0.6299, 0.6638], ["H", "2i", 0.1723, 0.075, 0.4624], ["H", "2i", 0.2278, 0.7744, 0.1853], ["H", "2i", 0.3243, 0.8138, 0.3773], ["H", "2i", 0.4935, 0.1501, 0.0289], ["H", "2i", 0.4787, 0.0915, 0.2567]], "relaxed_in": "r²SCAN+rVV10", "starting_structure": "a measured one from the Crystallography Open Database"}, "ground_state": {"method": "r²SCAN+rVV10", "program": "our DFT code", "energy_above_hull_meV_per_atom": 147, "magnetic_order_without_4f_moments": "none"}, "notes_on_the_results": {"notes": ["Every transition is moved up by 1.28 eV, which makes the least direct gap 4.46 eV, as in HSE06. The band gap in HSE06 is 4.42 eV, and without phonons nothing is absorbed between the two.", "The transition across r²SCAN+rVV10's least direct gap, at the zone-boundary point k = (0, 0.5, −0.5), is forbidden or nearly so: its Kane energy 2|p|²/m is under 0.01 eV. The first transition at that point whose mean Kane energy is 1 eV or more lies 0.79 eV higher.", "Some polarisation reaches 1 per μm at 4.50 eV, and at 4.64 eV all of them do, a spread of 0.14 eV. The first polarisation lies at 20° from a and the last at 36° from b, 87° apart.", "Up to 11 eV, the mean ε₂, smoothed, has 6 peaks, of which the lowest in energy and the most prominent are 2.2 at 5.3 eV, 1.9 at 6.0 eV, 2.3 at 7.0 eV and 2.9 at 9.4 eV.", "The onsets share the error of HSE06's gap. In our tests on crystals other than halides to which it gave 4 to 6 eV, HSE06 missed 14 measured band gaps by 0.4 eV on average, nearly always too narrow, and 28 edges of absorption by as much, either way."], "on_the_method": {"known_error": "We have no test with 4f electrons held in the core, and in our tests on 54 other crystals with direct gaps over 1.2 eV, it missed the refractive index measured below the gap by 3% on average."}}, "run_times": {"this_property": ["Our DFT code, HSE06 single point with band energies (50 atoms, 18 k-points, bands at 7 k-points): 4.3 min on 32 vCPUs (AMD EPYC).", "Our DFT code, r²SCAN+rVV10 single point with independent-particle optics, 2 runs (50 atoms, 36 k-points): 35 s (1 k-point for the optics, 81 empty bands) and 5.9 min (132 empty bands) on 16 vCPUs (AMD EPYC).", "Together these used 4.0 vCPU-hours."]}}